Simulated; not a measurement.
{"formula": "Li2CeAmMo4O16", "space_group": "P-4", "property": "band gap", "method": {"name": "HSE06, without phonons or spin–orbit coupling", "program": "our DFT code", "known_error": "We have no test on such magnets, and in our tests on four magnetic dioxides of actinides HSE06 missed the measured gap by 0.3 eV on average."}, "notes": ["Whether the gap is direct is left open, since the calculated cell is nearly 2 copies of a smaller one, whose bands it folds together.", "With americium this gap may depend on the code: in our one test, of its diiodide, VASP's was 0.4 eV narrower than our DFT code's.", "HSE06 with spin–orbit coupling isn't set up here for magnets.", "Spin–orbit coupling, which is left out, splits a partly filled f shell, and may change this gap markedly.", "The remaining notes are on the crystal's structure and ground state.", "Nearly all the compounds of Am from which the hull is built are copies of like elements' compounds, so a missing competing phase is likelier than usual.", "A partly filled 5f shell has several states in r²SCAN, and a calculation can end in one that is up to 0.1 eV per atom above the lowest, with another gap and another ranking of the magnetic orders. In our tests against measurement, r²SCAN bound trivalent americium too weakly, by about 0.8 eV for each Am atom, and tetravalent by 0.4. So it can make americium divalent where it really isn't.", "The ground state's moments on americium are the spins alone, without the orbital moments that spin–orbit coupling brings. In trivalent americium, the usual kind, the orbital moment cancels the spin, so americium may really have no moment.", "The ground state's two gaps alone don't show whether spin–orbit coupling has inverted the bands.", "r²SCAN+U can choose the wrong magnetic order, or give one to a crystal that really has none."], "caution": "The crystal's structure or ground state is in some doubt; see the notes after the results.", "structure": {"cell": {"a": 5.251, "c": 11.315}, "sites": [["Li", "2g", 0, 0.5, 0.2756], ["Ce", "1a", 0, 0, 0], ["Am", "1d", 0.5, 0.5, 0.5], ["Mo", "1b", 0, 0, 0.5], ["Mo", "1c", 0.5, 0.5, 0], ["Mo", "2g", 0, 0.5, 0.7476], ["O", "4h", 0.1482, 0.2453, 0.4154], ["O", "4h", 0.151, 0.7364, 0.8342], ["O", "4h", 0.2377, 0.3472, 0.6598], ["O", "4h", 0.2593, 0.6534, 0.0843]], "relaxed_in": "r²SCAN+U (U = 1 eV on Ce and 2.7 eV on Mo)", "starting_structure": "a guess, made by putting other elements into another crystal's structure, with its cell estimated from like compounds, by learned potentials and a fit to DFT's volumes"}, "values": {"band_gap_eV": 1.89, "gap_type": null, "least_direct_gap_eV": null, "band_gap_with_spin_orbit_eV": null, "sizes_of_the_largest_moments_within_atomic_spheres_μB": {"Am": 5.5, "Ce": 0.95}}, "ground_state": {"method": "r²SCAN+U", "program": "our DFT code", "energy_above_hull_meV_per_atom": 8, "band_gap_eV": 0.0, "band_gap_with_spin_orbit_eV": 0.06, "magnetic_order": "ferromagnetic", "kind_of_order_is_decided_in_this_method": false}, "notes_on_the_results": {"notes": ["The structure was relaxed as a metal's, since r²SCAN+U leaves it no gap.", "The remaining notes are on the crystal's structure and ground state.", "The magnetic order is undecided, since the lowest states are too close to rank with confidence.", "The ground state's Fermi level lies about 0.1 eV above a gap of about 0.6 eV, with 1 electron between them for every 24 atoms, and about 0.2 eV below a gap of about 0.8 eV, with 1 hole between them for every 24 atoms. r²SCAN puts the filled 5f levels of americium too high and the empty ones too low, which can close a gap, and then makes its magnetic order unreliable.", "The crystal comes out as a metal with its U, which suits insulators: a U favours moments, and an order of charges or orbitals that would open a gap can be missed."]}, "run_times": {"this_property": ["Our DFT code, HSE06 single point with band energies, with its SCF unconverged, 2 runs (24 atoms, 75 k-points, bands at 5 k-points, spin-polarised): 77 to 85 s each on 16 vCPUs (AMD EPYC).", "Our DFT code, HSE06 single point with band energies, 2 runs (24 atoms, 75 k-points, bands at 5 k-points, spin-polarised): 10 to 12 min each on 16 vCPUs (Intel Xeon).", "Our DFT code, HSE06 single point with band energies (24 atoms, 75 k-points, bands at 5 k-points, spin-polarised): 6.2 min on 32 vCPUs (AMD EPYC).", "Our DFT code, PBEsol+U single point, 6 runs (24 atoms, 8 k-points, spin-polarised): 15 s to 4.0 min each on 4 vCPUs (AMD EPYC), summing to 15 min.", "Our DFT code, PBEsol+U search for the lowest filling of the orbitals (24 atoms, 8 k-points, spin-polarised, light settings): 75 s on 4 vCPUs (AMD EPYC).", "Together these used 11 vCPU-hours."]}}